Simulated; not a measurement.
{"material": "amorphous SiO₂/largely crystalline HfO₂ with an oxide layer of 75% Sn and 25% Lu", "family": "dipole layers between amorphous silica and largely crystalline hafnia", "design": {"dopant": "Lu", "codopant": "Sn", "share": 75}, "added_cations_1e14_per_cm2": {"Lu": 1.81, "Sn": 5.44}, "method": "Learned potentials made this structure. NEP89 quenched the two films, and PET-MAD relaxed them, and then, with every mass set to 25 u, melted the middle of the stack at 5000 K, held it at 3200 K for 4.5 ps, cooled it to 1400 K in 9 ps and then to 100 K, and relaxed it. r²SCAN at 500 eV (PAW, Γ point, dipole correction) then relaxed it for up to 12 steps, towards 0.12 eV/Å. Atoms tagged 0 stayed where the potentials put them, and those tagged 2 moved as one body. The undoped stacks' and crystalline oxides' values were calculated beforehand in the DFT code, with the same PAW files. A threshold shift is the vacuum step of a blank, which is the same stack with a layer of HfO₂, less this stack's.", "check_against_measurements": "This method missed its check: for six elements, differences between mean shifts were 0.32 V off, where 0.25 was allowed and predicting no change gives 0.44. That supports a large change's direction, and not its size. The other quantities are unchecked. No measured shift was compared for Lu. No measured shift was compared for Sn.", "limits": "There is no silicon channel, gate metal or fixed charge, and the layer was put at the interface by hand. The potentials have no explicit long-range electrostatics. PET-MAD's energies favour large dipoles more than r²SCAN's do, so it probably exaggerates differences between layers. The slab's free faces can set its gap. The melt's height is fixed by an assumed volume for each oxide, which the added thickness mostly repeats.", "note": "This is one small glass. Its step scatters from glass to glass by 0.6 to 1.2 V, depending on the layer, so only the mean of many is a prediction. A state's shares are as the DFT code divides it among the atoms, and another division would give other shares.", "zero_of_the_shifts": "The blank only adds HfO₂ to HfO₂, which should shift nothing, yet its vacuum step lies 0.26 ± 0.05 V from that of the stack with no layer, for an unknown cause. So the zero of these shifts is unsure by about that much, and those from the blank were mostly more negative than the measured ones. This layer's mean shift is negative from the blank and positive from the stack with no layer, so the calculation doesn't show which way it moves a threshold.", "threshold_shift_of_all_cells_V": {"mean": -0.09, "standard_error": 0.071, "cells": 122, "mean_from_the_stack_with_no_layer": 0.162}, "r2SCAN": {"vacuum_step_hafnia_less_silica_eV": 0.569, "slab_gap_eV": 1.755, "highest_filled_state_shares": {"O": 0.96, "Si": 0.0, "Hf": 0.04, "Sn": 0.0, "Lu": 0.0}, "lowest_empty_state_shares": {"O": 0.6, "Si": 0.03, "Hf": 0.02, "Sn": 0.34, "Lu": 0.01}, "threshold_shift_V": -2.391, "largest_force_left_eV_per_angstrom": 0.09, "dopants": {"Lu": {"effective_coordination_number": 4.88, "oxygen_bond_angstrom": 2.159, "share_of_its_oxygens_on_Si": 0.44, "share_of_its_oxygens_on_Hf": 0.44}, "Sn": {"effective_coordination_number": 4.8, "oxygen_bond_angstrom": 2.017, "share_of_its_oxygens_on_Si": 0.48, "share_of_its_oxygens_on_Hf": 0.6}}, "Si_O_Si_bridges": 38, "oxygens_on_one_Si": 20, "O_O_bonds": 0}, "structure_from_the_learned_potentials": {"cell_angstrom": [10.5, 10.5, 29.0], "elements": "O O Si O O O O O O Si Si Si Si O O Si O Si O O O Si Si O O Si O O Si O O O O Si O Si Si O O Si O O O O O O O O Si O O O Si O O O O Si Si Si Si O Si Si O O O O O Si O O Hf O O Hf O Hf Hf O O O Hf Hf O O Hf O Hf O Hf O O O Hf O Hf O O O O O Hf O O O O O O O O O O O O O O O O Hf O O Hf Hf O O O Hf O O Hf Hf O O O Hf O O Hf Hf O Hf Hf Hf Sn O Sn O Sn Lu O Sn O O O O O Lu Sn O O O O Sn O O O", "tags": "11001001010010001110111011101010100111100110100101100101011000010011101021212121212121112222221211111221222211121111211111121122221122221221212211111111111111111111111", "positions_angstrom": [[3.504, 0.008, 11.44], [4.294, 8.615, 9.764], [0.344, 5.976, 6.083], [9.718, 9.804, 5.272], [3.616, 4.285, 9.948], [4.152, 6.838, 7.77], [7.251, 0.693, 5.156], [3.035, 2.612, 11.967], [0.529, 8.757, 7.391], [8.462, 10.174, 10.504], [0.458, 9.596, 8.763], [3.5, 6.407, 6.343], [8.241, 6.106, 10.565], [6.832, 5.11, 6.633], [0.654, 3.058, 7.815], [5.507, 4.121, 6.502], [7.108, 10.311, 9.621], [8.893, 4.691, 16.542], [7.945, 5.575, 9.048], [6.113, 8.684, 7.776], [2.897, 2.114, 8.666], [4.203, 2.987, 9.138], [10.359, 1.658, 11.596], [4.323, 5.068, 5.886], [2.53, 8.176, 11.789], [3.226, 4.198, 11.501], [5.137, 1.357, 12.958], [5.189, 3.599, 8.01], [1.277, 2.017, 8.85], [5.562, 2.706, 5.63], [9.75, 6.59, 10.839], [8.28, 10.356, 7.359], [6.877, 3.275, 13.624], [6.818, 10.139, 8.043], [4.544, 0.043, 5.24], [3.029, 9.154, 10.606], [1.041, 1.396, 17.018], [8.06, 9.467, 11.905], [9.007, 1.153, 10.878], [5.759, 1.071, 5.793], [3.595, 9.379, 7.39], [7.137, 7.297, 10.85], [4.919, 2.025, 10.278], [9.48, 6.137, 7.013], [0.023, 1.315, 15.703], [8.721, 3.647, 7.364], [3.735, 7.748, 5.381], [1.798, 4.935, 11.806], [0.486, 8.895, 5.756], [0.856, 2.212, 10.418], [9.64, 9.372, 9.697], [1.92, 6.02, 6.561], [4.563, 8.34, 8.194], [8.415, 5.721, 17.738], [1.916, 9.595, 5.312], [7.871, 4.954, 11.679], [0.292, 7.362, 5.187], [7.029, 8.225, 12.183], [5.91, 2.138, 14.199], [8.717, 0.44, 5.888], [3.476, 9.358, 5.762], [0.119, 4.393, 5.605], [10.071, 3.192, 6.599], [4.197, 1.484, 11.644], [9.642, 1.796, 5.886], [0.574, 0.648, 8.387], [4.77, 2.883, 15.155], [1.751, 9.285, 9.66], [2.195, 9.968, 14.787], [8.234, 5.179, 7.5], [7.73, 7.303, 13.416], [5.866, 0.78, 7.389], [6.648, 5.888, 22.317], [10.125, 0.192, 20.124], [4.9, 7.002, 22.026], [10.192, 6.824, 18.377], [6.647, 4.516, 23.789], [4.877, 4.42, 19.668], [1.401, 3.225, 23.417], [2.578, 1.657, 16.576], [3.15, 4.516, 23.788], [2.127, 4.021, 14.756], [8.4, 8.475, 23.413], [1.666, 6.249, 15.734], [1.402, 9.73, 21.83], [6.998, 7.594, 16.373], [8.201, 9.961, 19.638], [6.704, 1.109, 15.13], [3.148, 5.888, 22.315], [3.149, 9.766, 23.789], [10.149, 0.642, 22.313], [10.149, 4.518, 23.79], [3.15, 2.075, 23.844], [6.65, 7.325, 23.842], [4.941, 0.199, 19.497], [1.401, 4.48, 21.833], [6.897, 7.103, 18.544], [4.635, 9.085, 15.46], [4.743, 0.601, 17.474], [8.245, 0.397, 17.89], [0.428, 2.341, 18.16], [8.398, 4.48, 21.834], [8.4, 3.224, 23.417], [1.654, 6.003, 17.857], [10.15, 2.077, 23.841], [3.148, 7.324, 23.84], [4.9, 1.753, 22.027], [10.15, 7.328, 23.841], [1.224, 10.376, 17.625], [3.417, 5.856, 20.091], [4.974, 2.316, 19.319], [8.398, 9.73, 21.829], [3.042, 0.625, 20.231], [0.506, 0.502, 12.528], [5.71, 5.788, 14.607], [8.755, 8.018, 19.072], [8.399, 7.004, 22.026], [2.986, 3.628, 18.626], [6.405, 5.796, 20.012], [4.893, 7.159, 15.96], [10.351, 7.407, 16.378], [6.749, 0.681, 20.267], [3.215, 9.954, 16.66], [6.649, 0.639, 22.317], [8.352, 3.186, 16.475], [5.479, 4.24, 17.779], [10.149, 9.768, 23.783], [1.4, 8.475, 23.413], [4.899, 9.726, 21.832], [1.401, 1.756, 22.026], [8.375, 1.188, 16.188], [3.018, 7.258, 18.708], [4.9, 4.478, 21.831], [6.65, 2.075, 23.843], [6.65, 9.766, 23.788], [4.9, 8.472, 23.415], [1.136, 8.046, 19.335], [8.399, 1.756, 22.026], [3.149, 0.639, 22.317], [4.33, 2.667, 17.391], [1.399, 7.005, 22.025], [1.439, 9.997, 19.709], [10.148, 5.89, 22.317], [4.9, 3.224, 23.415], [0.813, 4.051, 13.337], [9.974, 2.892, 12.61], [7.277, 5.194, 13.518], [4.934, 7.016, 17.952], [4.029, 4.669, 14.43], [0.709, 7.067, 12.198], [4.383, 4.75, 12.475], [8.727, 7.772, 15.181], [6.369, 8.956, 19.194], [3.586, 5.424, 16.227], [8.515, 5.489, 15.119], [2.729, 7.872, 16.672], [0.032, 4.713, 16.722], [3.707, 8.863, 13.512], [0.273, 10.156, 14.318], [3.433, 9.254, 18.72], [0.406, 5.849, 13.972], [5.566, 8.607, 12.625], [8.949, 9.848, 15.218], [1.101, 4.14, 18.651], [10.408, 5.306, 19.697], [10.371, 8.298, 13.732], [3.127, 6.895, 14.286]]}, "structure_after_r2SCAN": {"cell_angstrom": [10.5, 10.5, 29.0], "elements": "O O Si O O O O O O Si Si Si Si O O Si O Si O O O Si Si O O Si O O Si O O O O Si O Si Si O O Si O O O O O O O O Si O O O Si O O O O Si Si Si Si O Si Si O O O O O Si O O Hf O O Hf O Hf Hf O O O Hf Hf O O Hf O Hf O Hf O O O Hf O Hf O O O O O Hf O O O O O O O O O O O O O O O O Hf O O Hf Hf O O O Hf O O Hf Hf O O O Hf O O Hf Hf O Hf Hf Hf Sn O Sn O Sn Lu O Sn O O O O O Lu Sn O O O O Sn O O O", "tags": "11001001010010001110111011101010100111100110100101100101011000010011101021212121212121112222221211111221222211121111211111121122221122221221212211111111111111111111111", "positions_angstrom": [[3.572, -0.028, 11.439], [4.31, 8.614, 9.753], [0.344, 5.976, 6.083], [9.718, 9.804, 5.272], [3.586, 4.208, 9.906], [4.152, 6.838, 7.77], [7.251, 0.693, 5.156], [3.136, 2.547, 11.974], [0.529, 8.757, 7.391], [8.495, 10.213, 10.492], [0.458, 9.596, 8.763], [3.5, 6.407, 6.343], [8.397, 6.114, 10.509], [6.832, 5.11, 6.633], [0.654, 3.058, 7.815], [5.507, 4.121, 6.502], [7.128, 10.334, 9.617], [9.162, 4.638, 16.46], [7.968, 5.566, 9.034], [6.113, 8.684, 7.776], [2.915, 2.062, 8.587], [4.206, 2.932, 9.102], [10.438, 1.655, 11.572], [4.323, 5.068, 5.886], [2.606, 8.13, 11.748], [3.281, 4.128, 11.476], [5.322, 1.314, 12.852], [5.189, 3.599, 8.01], [1.3, 2.009, 8.829], [5.562, 2.706, 5.63], [9.924, 6.584, 10.674], [8.28, 10.356, 7.359], [7.082, 3.228, 13.464], [6.818, 10.139, 8.043], [4.544, 0.043, 5.24], [3.047, 9.154, 10.593], [1.31, 1.371, 16.899], [8.144, 9.513, 11.904], [9.076, 1.184, 10.843], [5.759, 1.071, 5.793], [3.595, 9.379, 7.39], [7.327, 7.318, 10.805], [4.946, 1.966, 10.209], [9.48, 6.137, 7.013], [0.273, 1.297, 15.588], [8.721, 3.647, 7.364], [3.735, 7.748, 5.381], [1.852, 4.836, 11.802], [0.486, 8.895, 5.756], [0.93, 2.23, 10.399], [9.634, 9.374, 9.668], [1.92, 6.02, 6.561], [4.563, 8.34, 8.194], [8.693, 5.674, 17.643], [1.916, 9.595, 5.312], [8.1, 4.958, 11.627], [0.292, 7.362, 5.187], [7.204, 8.201, 12.161], [6.13, 2.096, 14.075], [8.717, 0.44, 5.888], [3.476, 9.358, 5.762], [0.119, 4.393, 5.605], [10.071, 3.192, 6.599], [4.296, 1.438, 11.615], [9.642, 1.796, 5.886], [0.574, 0.648, 8.387], [4.997, 2.849, 15.023], [1.759, 9.298, 9.664], [2.403, 9.908, 14.684], [8.234, 5.179, 7.5], [7.95, 7.28, 13.351], [5.866, 0.78, 7.389], [6.963, 5.834, 22.169], [10.43, 0.165, 19.974], [5.214, 6.947, 21.878], [10.461, 6.792, 18.304], [6.962, 4.461, 23.641], [5.2, 4.372, 19.537], [1.715, 3.17, 23.269], [2.843, 1.611, 16.437], [3.465, 4.461, 23.64], [2.342, 3.977, 14.71], [8.714, 8.42, 23.265], [1.898, 6.179, 15.678], [1.716, 9.676, 21.682], [7.265, 7.546, 16.256], [8.509, 9.937, 19.518], [6.941, 1.072, 14.992], [3.463, 5.834, 22.167], [3.463, 9.711, 23.641], [10.464, 0.587, 22.165], [10.464, 4.464, 23.642], [3.464, 2.02, 23.696], [6.964, 7.27, 23.694], [5.247, 0.158, 19.373], [1.715, 4.425, 21.685], [7.172, 7.079, 18.439], [4.866, 9.022, 15.355], [5.009, 0.549, 17.34], [8.523, 0.374, 17.759], [0.729, 2.317, 18.058], [8.712, 4.425, 21.686], [8.714, 3.17, 23.269], [1.921, 5.924, 17.775], [10.464, 2.022, 23.693], [3.463, 7.27, 23.692], [5.214, 1.699, 21.879], [10.464, 7.273, 23.693], [1.487, 10.342, 17.49], [3.72, 5.804, 19.947], [5.29, 2.275, 19.169], [8.712, 9.675, 21.681], [3.342, 0.596, 20.078], [0.609, 0.473, 12.446], [5.927, 5.742, 14.47], [9.031, 7.995, 18.938], [8.713, 6.95, 21.878], [3.264, 3.561, 18.533], [6.712, 5.761, 19.877], [5.162, 7.109, 15.867], [10.612, 7.362, 16.294], [7.057, 0.649, 20.117], [3.472, 9.909, 16.574], [6.963, 0.584, 22.168], [8.602, 3.142, 16.364], [5.742, 4.203, 17.625], [10.463, 9.713, 23.635], [1.715, 8.42, 23.265], [5.213, 9.672, 21.684], [1.715, 1.702, 21.878], [8.614, 1.152, 16.063], [3.288, 7.208, 18.598], [5.215, 4.423, 21.683], [6.965, 2.02, 23.695], [6.964, 9.711, 23.64], [5.214, 8.418, 23.267], [1.418, 8.01, 19.2], [8.714, 1.701, 21.877], [3.463, 0.584, 22.169], [4.596, 2.617, 17.28], [1.713, 6.95, 21.876], [1.737, 9.962, 19.587], [10.463, 5.836, 22.169], [5.215, 3.169, 23.267], [0.938, 3.974, 13.4], [10.086, 2.859, 12.637], [7.524, 5.138, 13.468], [5.212, 6.986, 17.84], [4.239, 4.635, 14.332], [0.843, 6.958, 12.124], [4.482, 4.706, 12.369], [8.99, 7.726, 15.098], [6.656, 8.926, 19.067], [3.85, 5.372, 16.138], [8.755, 5.436, 15.038], [2.988, 7.804, 16.574], [0.3, 4.644, 16.593], [3.865, 8.759, 13.448], [0.493, 10.112, 14.234], [3.708, 9.207, 18.597], [0.58, 5.806, 13.942], [5.719, 8.52, 12.569], [9.195, 9.799, 15.143], [1.392, 4.093, 18.625], [10.675, 5.28, 19.623], [10.567, 8.257, 13.636], [3.322, 6.799, 14.185]]}, "run_times": ["melt and quench of 2 cells with the learned potential PET-MAD, 64 runs (167 atoms): 2,305 to 6,877 s each on 4 vCPUs (AMD EPYC, Intel Xeon).", "r²SCAN relaxation, 128 runs (167 atoms): 154 to 1,148 s each on 16 vCPUs (AMD EPYC, Intel Xeon).", "HSE06 single point, 4 runs (167 atoms): 559 to 958 s each on 16 vCPUs (AMD EPYC, Intel Xeon)."]}